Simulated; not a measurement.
{"title": "Diffusion of Os through Ta₂C, by Ta vacancies", "series": ["Guests in Ta₂C, on the Ta site", "Os in conducting carbides, on a metal's site"], "method": "Plane-wave PAW DFT in our DFT code, in a neutral periodic cell of the ideal crystal, of fixed size, at 0 K, with no zero-point energy or spin–orbit coupling. The learned potential PET-OMat-S 1.0 proposed starting structures, and gives none of the values. r²SCAN relaxed them with quicker settings: a 2×2×2 k-mesh, a smearing of 0.2 eV, coarser grids, larger cores for a host's late metals, and plane waves that fade out around 390 eV. r²SCAN's energies are single points at those structures, on a 6×6×6 mesh (interpolated from a coarser one) with that cutoff at 570 eV and a search for lower electronic and magnetic states, and are extrapolated from a smearing of 0.1 eV to none. PBEsol, RPBE and optB86b-vdW gave single points on the coarse mesh, with spin only where r²SCAN has moments and with those structures stretched to each one's own lattice, and take r²SCAN's correction for the mesh. Tantalum has 13 valence electrons.", "search": "The potential found 28 forms and tried 130 paths between them. r²SCAN then made 16 relaxations, screened the saddles that could matter by single points, and made 7 climbing-image elastic bands, from bent starts. No saddle's vibrations were calculated. The search allows one vacancy, within 5.5 Å of the guest, and at most one host atom on a wrong site, so it leaves out clusters of vacancies. This is diffusion through the perfect lattice, while in a real film grain boundaries are often much faster.", "definitions": "The migration barrier is the highest saddle of the lowest path found on which the guest can travel without end, over the defect's lowest form. The pair has to travel as a whole, so the vacancy must also get round the guest, or leave it and come back. A binding energy is positive where the two attract. The activation energies are the highest saddle over the lone guest on its site, with and without the cost of making the vacancy, and hold at low temperature while few guests are paired. But where a vacancy costs less than the binding energy, most guests on these sites are paired in equilibrium, so the one with equilibrium vacancies counts from the pair, and equals the migration barrier. Clusters aren't allowed for. A guest that prefers another sort of site has to pay that difference too. A removed host atom goes to a reservoir at either of two limits. Each is where the host meets that pure element (body-centred cubic Ta; diamond) or, if that comes first, where the other element's vacancies cost nothing. Each method has its own limits, which are named as in r²SCAN. These are outer bounds, which ignore antisites, the host's other compounds and any that the guest would form. A relaxation volume is by how much the defect would swell the crystal at a fixed shape (which the bulk modulus also assumes), and directions are on the conventional cell's three axes.", "known_errors": "Against measurements, the main method's activation energies with equilibrium vacancies, taken at a pure element's chemical potential or midway between the two and not at these records' narrower limits, were 51% off on average (2.25 eV, and at worst 101% too high, for Mo in MoSi₂) for 10 cases in TiC, ZrC, NbC, NiAl, MoSi₂, TiSi₂, CoSi₂ and TiN, and 9 were too high. That misses our mark for the values. The other functionals erred alike. The cell's size and the search's limits explain a part. The rest, which wasn't tested, is probably that real samples are off stoichiometry, and diffuse by clusters of defects or along boundaries. So diffusion in a real film may be many decades faster. The barrier wasn't checked apart from the other terms. In tests, a final mesh 1.6 times as dense moved 9 barriers by 0.01 eV on average (0.4% of their size, and 0.03 eV at most), and 21 vacancies' formation energies by 0.03 eV on average (1.4% of their size, and 0.13 eV at most). Cells of twice the size moved 14 barriers by 0.09 eV on average (3.0% of their size, and 0.39 eV at most), and 12 vacancies' formation energies by 0.07 eV on average (2.3% of their size, and 0.29 eV at most). VASP in our DFT code's place moved 7 barriers by 0.01 eV on average (0.3% of their size, and 0.02 eV at most), and 4 vacancies' formation energies by 0.01 eV on average (0.3% of their size, and 0.02 eV at most). The search can miss a lower path or form. Of 53 routes that a test searched again, twice as hard and with other potentials, 4 ended with a saddle or a resting form over 0.1 eV lower, and 2 with one that much higher, by up to 23% of the barrier. Binding energies are less sure in proportion. The denser mesh moved 7 of them by 0.03 eV on average (9% of their size, and 0.06 eV at most), and the larger cells moved 10 by 0.04 eV (10%, and 0.14 eV at most).", "host": {"name": "Ta₂C", "structure": "anti-CdI₂ type", "space_group": "P-3m1 (164)", "r²SCAN lattice constants, Å": [3.11, 3.11, 4.942], "r²SCAN bulk modulus, GPa": 270, "supercell": "108 sites, at least 11.85 Å from their images", "formation energy, eV per atom": {"r²SCAN": -0.73, "PBEsol": -0.67, "RPBE": -0.66, "optB86b-vdW": -0.66}, "r²SCAN mean Bader charges, e": {"Ta": 1.0, "C": -2.0}, "r²SCAN chemical potentials, in eV from the pure elements'": {"Ta-rich": {"Ta": 0.0, "C": -2.19}, "C-rich": {"Ta": -1.1, "C": 0.0}}}, "values": {"migration barrier, eV": {"r²SCAN": 3.42, "PBEsol": 3.22, "RPBE": 3.08, "optB86b-vdW": 3.15}, "vacancy's formation energy, eV": {"against pure Ta": {"r²SCAN": 5.46, "PBEsol": 5.69, "RPBE": 5.16, "optB86b-vdW": 5.49}, "Ta-rich": {"r²SCAN": 5.46, "PBEsol": 5.69, "RPBE": 5.16, "optB86b-vdW": 5.49}, "C-rich": {"r²SCAN": 4.37, "PBEsol": 4.69, "RPBE": 4.17, "optB86b-vdW": 4.5}}, "activation energy with equilibrium vacancies, eV": {"Ta-rich": {"r²SCAN": 8.4, "PBEsol": 8.56, "RPBE": 7.87, "optB86b-vdW": 8.27}, "C-rich": {"r²SCAN": 7.3, "PBEsol": 7.56, "RPBE": 6.88, "optB86b-vdW": 7.27}}, "binding energy of the lowest pair, eV": {"r²SCAN": 0.48, "PBEsol": 0.34, "RPBE": 0.37, "optB86b-vdW": 0.38}, "activation energy at a fixed concentration of vacancies, eV": {"r²SCAN": 2.94, "PBEsol": 2.87, "RPBE": 2.71, "optB86b-vdW": 2.77}, "r²SCAN binding energy of a pair 5.37 Å apart, partly with the quicker settings, eV": 0.08, "the path's highest hop that moves the guest": {"in which": "the guest moves 3.32 Å", "its top over the lowest pair, eV": {"r²SCAN": 3.42, "PBEsol": 3.15, "RPBE": 3.04, "optB86b-vdW": 3.02}}, "directions": "That barrier is for travel within the (0 0 1) plane or any equivalent. A vacancy that goes further than 5.5 Å from the guest wasn't tried, and might open more directions at that barrier.", "migration barrier in all three dimensions (an upper bound), eV": {"r²SCAN": 3.93, "PBEsol": 3.8, "RPBE": 3.68, "optB86b-vdW": 3.68}, "agreement": "r²SCAN, PBEsol, RPBE and optB86b-vdW put the migration barrier from 3.08 to 3.42 eV, a spread of 10% of r²SCAN's value."}, "rates": {"about": "Each is log₁₀ of a rate in s⁻¹, as ν exp(−E/kT) with that functional's energy. ν is 2.5 THz, the frequency in a sine-shaped well of the limiting hop's r²SCAN height, length and mass. That leaves out the entropy and the number of equivalent hops, which can add two or more decades, and an error of 0.1 eV is 0.75 decades at 400 °C.", "one pair's passages over the highest saddle": {"100 °C": {"r²SCAN": -33.8, "PBEsol": -31.0, "RPBE": -29.2, "optB86b-vdW": -30.1}, "400 °C": {"r²SCAN": -13.2, "PBEsol": -11.7, "RPBE": -10.7, "optB86b-vdW": -11.2}, "800 °C": {"r²SCAN": -3.7, "PBEsol": -2.7, "RPBE": -2.1, "optB86b-vdW": -2.4}}}, "the lowest form, in r²SCAN": {"form": "The guest is on a site of Ta, 0.12 Å from its centre. Empty site: Ta (3.1 Å from the guest).", "guest's nearest atoms' distances, Å": {"C": [2.12, 2.17, 2.17]}, "guest's moment, μB": 0.0, "relaxation volume, Å³": -6.3, "atoms around the guest (x y z from it, Å)": "C -1.52 -0.88 1.19; C 0.05 1.83 1.16; C 1.61 -0.87 1.16; Ta 0.06 -1.75 2.40; Ta -1.49 0.93 2.40; Ta 1.59 0.92 2.39; Ta 0.12 -1.69 -2.50; Ta -1.41 0.95 -2.50; Ta -3.04 0.03 -0.09; Ta -1.49 -2.65 -0.09; Ta 1.61 -2.63 -0.09; Ta -1.47 2.71 -0.09; Ta 3.15 0.03 -0.12; Ta 1.60 2.71 -0.12"}, "the highest saddle, in r²SCAN": {"on a hop in which": "the guest moves 3.32 Å", "guest's nearest atoms' distances, Å": {"Ta": [2.44, 2.59, 2.9, 2.9, 3.08, 3.11], "C": [3.14, 3.14]}, "guest's Bader charge, e": -1.24, "guest's Bader volume, Å³": 26.0, "guest's moment, μB": 0.0, "relaxation volume, Å³": -2.4, "atoms around the guest (x y z from it, Å)": "Ta -2.10 1.21 0.27; Ta 1.19 -0.69 -2.20; Ta -1.88 -0.67 -2.10; Ta -0.36 1.97 -2.10; Ta 1.18 -0.68 2.76; Ta 2.68 -1.55 0.33; C 2.72 0.21 1.56; C 1.18 -2.46 1.56; Ta -0.38 2.01 2.75; Ta -1.93 -0.68 2.75; C -0.38 0.22 -3.43"}, "path": {"about": "Energies here are r²SCAN's with the quicker settings, over form A, which is the lowest with the final ones. These hops can be repeated without end, and each round advances the guest by 2.69 Å along [1 -1 0] on average.", "forms": {"A": {"energy, eV": 0.0, "form": "The guest is on a site of Ta, 0.12 Å from its centre. Empty site: Ta (3.1 Å from the guest)."}, "B": {"energy, eV": 0.15, "form": "The guest is on a site of Ta, 0.07 Å from its centre. Empty site: Ta (3.1 Å from the guest)."}, "C": {"energy, eV": 0.67, "form": "The guest is on a site of Ta, 0.12 Å from its centre. Empty or shared sites: C (2.3 Å from the guest), Ta (3.2 Å from the guest). An atom of C (4.1 Å from the guest) lies off the sites, 2.13 Å from an atom of Ta."}}, "hops": [{"from": "A", "to": "B", "in which": "an atom of Ta moves 2.94 Å", "top, eV": 3.08}, {"from": "B", "to": "C", "in which": "an atom of C moves 2.36 Å", "top, eV": 3.36}, {"from": "C", "to": "C", "in which": "the guest moves 3.32 Å", "top, eV": 3.4}, {"from": "C", "to": "C", "in which": "an atom of Ta moves 3.02 Å", "top, eV": 2.7}, {"from": "C", "to": "B", "in which": "an atom of C moves 2.36 Å", "top, eV": 3.36}, {"from": "B", "to": "A", "in which": "an atom of Ta moves 2.94 Å", "top, eV": 3.08}]}, "run_times": ["r²SCAN relaxation of the perfect supercell, in our DFT code (108 atoms): 64 s on 16 vCPUs (AMD EPYC).", "r²SCAN single points at the full cutoff, on the fine mesh with a search for lower electronic states, and on the coarse mesh, in our DFT code, 2 runs (107 to 108 atoms): 375 to 830 s each on 32 vCPUs (AMD EPYC).", "single points in PBEsol, RPBE, optB86b-vdW, in our DFT code, 2 runs (107 to 108 atoms): 182 to 629 s each on 8 vCPUs (Intel Xeon).", "relaxations of a reference crystal or molecule in each functional, in our DFT code, 8 runs (1 to 8 atoms): 9 to 325 s each on 8 vCPUs (AMD EPYC, Intel Xeon).", "a search for forms and paths with the learned potential PET-OMat-S 1.0, which only proposes structures (107 atoms): 856 s on 8 vCPUs (Intel Xeon).", "a stretch of the search for the lowest path, which is many r²SCAN relaxations and elastic bands, in our DFT code (107 atoms): 361 s on one H100.", "r²SCAN single points at the full cutoff, on the fine mesh with a search for lower electronic states, and on the coarse mesh, in our DFT code, 7 runs (107 to 108 atoms): 31 to 44 s each on one H100.", "single points in PBEsol, RPBE, optB86b-vdW, in our DFT code, 2 runs (107 to 108 atoms): 11 to 78 s each on one H100.", "a search for single sites' forms with the learned potential PET-OMat-S 1.0, which only proposes structures, 2 runs (107 to 108 atoms): 44 to 214 s each on 4 vCPUs (Intel Xeon).", "r²SCAN relaxations of one site, in our DFT code, 2 runs (107 to 108 atoms): 220 to 244 s each on 8 vCPUs (AMD EPYC, AMD EPYC 9755)."]}